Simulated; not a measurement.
{"formula": "C14H8AuFeN7", "space_group": "C2/m", "property": "orbital make-up of the electronic states", "method": {"name": "r²SCAN+rVV10, with Löwdin's projections of the states", "program": "our DFT code", "known_error": "In our tests on 61 crystals, our DFT code and VASP agreed within 0.05 eV on a centre and 1 point on a share nine times in ten, but another choice of orbitals often changes a share by 10 to 60% of itself, and typically moves a centre by 0.1 eV, or by 0.3 for an early metal's d and 0.7 for a metal's p."}, "notes": ["Our DFT code projects the states on free atoms' orbitals, made orthogonal by Löwdin's method, and our own script averages over energy, so counts and shares are approximate.", "A shell's centre is the mean energy of the middle 80% of its filled states, over all its element's atoms, and its marks are the means around their 10% and 90% points. Its count includes its share of the bonds, so a formally empty shell has one too.", "What a shell has below the lowest energy that is counted, as in the 2s bands of N, O and F, is left out, so its count can be short.", "Energies are from the valence-band top, and states are counted down to −12 eV. A shell may have gaps between its marks, so its centre is a mean and needn't be a level. Weight in a distant band can pull a mark far out, and the centre too.", "The shares of the highest filled and the lowest empty state are means over any states that are degenerate with them. Those within 0.3 eV can differ, since a flatter band nearby can outweigh that state.", "The rest of the states lies in shells that aren't named, such as most elements' outer s, or in no orbital, as between the atoms. Most metals' empty p shells aren't projected on, so their neighbours' counts and shares take in part of that weight.", "These states are calculated without spin–orbit coupling, which would split Au 5d.", "The remaining notes are on the crystal's structure and ground state.", "The gap in r²SCAN+rVV10 is typically 20 to 30% too narrow, by our tests."], "structure": {"cell": {"a": 11.238, "b": 15.065, "c": 9.977, "beta": 124.3}, "sites": [["Fe", "4i", 0.2115, 0, 0.141], ["Au", "4i", 0.1813, 0, 0.6216], ["C", "4i", 0.188, 0, 0.4293], ["C", "4i", 0.1972, 0, 0.828], ["C", "8j", 0.0158, 0.3818, 0.6832], ["C", "8j", 0.0203, 0.223, 0.6859], ["C", "8j", 0.0576, 0.3017, 0.3631], ["C", "8j", 0.1116, 0.1762, 0.0759], ["C", "8j", 0.1692, 0.228, 0.7801], ["C", "8j", 0.235, 0.3108, 0.8228], ["N", "4g", 0, 0.2327, 0], ["N", "4i", 0.2046, 0, 0.3244], ["N", "4i", 0.2127, 0, 0.9533], ["N", "8j", 0.0711, 0.0905, 0.0484], ["N", "8j", 0.1592, 0.3885, 0.7745], ["H", "8j", 0.0331, 0.1589, 0.3471], ["H", "8j", 0.0445, 0.4429, 0.3551], ["H", "8j", 0.1742, 0.303, 0.4356], ["H", "8j", 0.2368, 0.1694, 0.8244]], "relaxed_in": "r²SCAN+rVV10", "starting_structure": "a measured one from the Crystallography Open Database"}, "values": {"filled_shells": {"Fe 3d": {"electrons_per_atom": 6.6, "centre_eV": -1.14, "lower_mark_eV": -5.8, "upper_mark_eV": -0.2}, "Au 5d": {"electrons_per_atom": 9.5, "centre_eV": -4.0, "lower_mark_eV": -6.9, "upper_mark_eV": -2.9}, "C 2p": {"electrons_per_atom": 2.5, "centre_eV": -5.79, "lower_mark_eV": -9.3, "upper_mark_eV": -2.6}, "N 2p": {"electrons_per_atom": 3.4, "centre_eV": -5.43, "lower_mark_eV": -9.4, "upper_mark_eV": -2.7}, "H 1s": {"electrons_per_atom": 0.6, "centre_eV": -6.94, "lower_mark_eV": -9.6, "upper_mark_eV": -4.5}}, "shares_within_0.3_eV_of_the_valence_band_top_percent": {"Fe 3d": 79, "C 2p": 15, "N 2p": 4, "Au 5d": 1, "the rest": 1}, "shares_within_0.3_eV_of_the_conduction_band_bottom_percent": {"C 2p": 57, "N 2p": 32, "Fe 3d": 2, "the rest": 8}, "shares_of_the_highest_filled_state_percent": {"Fe 3d": 69, "C 2p": 24, "N 2p": 5, "Au 5d": 2}, "shares_of_the_lowest_empty_state_percent": {"C 2p": 48, "N 2p": 34, "Fe 3d": 1, "H 1s": 1, "the rest": 16}}, "ground_state": {"method": "r²SCAN+rVV10", "program": "our DFT code", "energy_above_hull_meV_per_atom": 211, "magnetic_order": "none"}, "notes_on_the_results": {"notes": ["The remaining notes are on the crystal's structure and ground state.", "Its volume ends 6% smaller than in the measured structure from which it began. The calculation leaves out thermal and zero-point expansion."]}, "run_times": {"this_property": ["Our DFT code, r²SCAN+rVV10 single point with density of states (62 atoms, 48 k-points, 7×7×7 k-mesh for the density of states): 2.4 min on 16 vCPUs (AMD EPYC)."]}}